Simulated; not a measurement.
{"formula": "Ca2IrPd3Sb4", "space_group": "P-4m2", "property": "relaxed structure and formation energy", "method": {"name": "r²SCAN", "program": "dft", "known_error": "On compounds other than oxides and halides in our tests, it missed measured formation enthalpies by 0.06 eV per atom and volumes by 1.6% on average. Its competing phases and elements may have used any of our builds. Put on one zero, their energies agreed within 0.13 meV per atom in nine of ten, but about one magnetic run in fifty ended in another state."}, "notes": ["A learned potential took the relaxation's first steps, and DFT finished it. No distortion of lower symmetry was looked for, except any that an order of spins or orbitals brings, so the crystal may be unstable against one.", "The values with spin–orbit coupling rest on a further run, with no atom moved. All the others leave it out.", "The hull is built from a list of measured and predicted phases of these elements, in the same method. Most of those were relaxed by a learned potential and then loosely by DFT, which in a few left the potential's cell as it was.", "In our tests the cohesive energies of 22 transition metals missed by 0.4 eV per atom on average, and a compound carries its elements' errors in proportion.", "The states at the Fermi level are averaged over about 0.1 eV.", "A label such as Pd1 counts that element's sites, in the structure's order.", "Our list of phases has no other structure of this formula, so none was compared."], "structure": {"cell": {"a": 4.526, "c": 10.902}, "sites": [["Ca", "2g", 0, 0.5, 0.2355], ["Ir", "1a", 0, 0, 0], ["Pd", "1b", 0.5, 0.5, 0], ["Pd", "2g", 0, 0.5, 0.6365], ["Sb", "1c", 0.5, 0.5, 0.5], ["Sb", "1d", 0, 0, 0.5], ["Sb", "2g", 0, 0.5, 0.8729]], "relaxed_in": "r²SCAN", "before_relaxation": {"source": "a calculated one from the Alexandria database", "space_group": "P-4m2", "cell": {"a": 4.576, "c": 10.913}, "sites": [["Ca", "2g", 0, 0.5, 0.2333], ["Ir", "1a", 0, 0, 0], ["Pd", "1b", 0.5, 0.5, 0], ["Pd", "2g", 0, 0.5, 0.6368], ["Sb", "1c", 0.5, 0.5, 0.5], ["Sb", "1d", 0, 0, 0.5], ["Sb", "2g", 0, 0.5, 0.8743]]}}, "values": {"formation_energy_eV_per_atom": -0.668, "energy_above_hull_meV_per_atom": 109, "cohesive_energy_eV_per_atom": 4.04, "band_gap_eV": 0.0, "states_at_fermi_level_per_eV_per_atom": 0.57, "unenhanced_sommerfeld_coefficient_mJ_per_K2_per_mol_of_atoms": 1.35, "density_g_per_cm3": 8.02, "volume_Å3_per_atom": 22.33, "magnetic_order": "none", "formation_energy_with_spin_orbit_eV_per_atom": -0.66, "band_gap_with_spin_orbit_eV": 0.0, "states_at_fermi_level_with_spin_orbit_per_eV_per_atom": 0.55, "dimensions_of_bonding": 3, "is_polar": false, "nearest_neighbours_Å": {"Pd–Sb": 2.58, "Ir–Sb": 2.65, "Ca–Sb": 3.41}, "neighbours": {"Ca": "8 Sb (4 at 3.41 and 4 at 3.67 Å), 2 Ir at 3.42 Å and 6 Pd (2 at 3.42 and 4 at 3.49 Å) [1 more Sb at 3.95 Å]", "Ir": "4 Sb at 2.65 Å, 4 Pd at 3.20 Å and 4 Ca at 3.42 Å", "Pd1": "4 Sb at 2.65 Å, 4 Ir at 3.20 Å and 4 Ca at 3.42 Å", "Pd2": "5 Sb (1 at 2.58 and 4 at 2.71 Å) and 4 Ca at 3.49 Å", "Sb1 and Sb2": "4 Pd at 2.71 Å, 4 Sb at 3.20 Å and 4 Ca at 3.67 Å [distorted cuboctahedron]", "Sb3": "3 Pd (1 at 2.58 and 2 at 2.65 Å), 2 Ir at 2.65 Å and 4 Ca at 3.41 Å [1 more Ca at 3.95 Å]"}, "lowest_mixture_of_other_formulas": [{"formula": "CaPdSb", "space_group": "Pnma", "share_of_atoms": 0.45, "formation_energy_eV_per_atom": -1.014, "structure_is_from": "the Materials Project"}, {"formula": "CaPd3Sb2", "space_group": "C2/m", "share_of_atoms": 0.3, "formation_energy_eV_per_atom": -0.744, "structure_is_from": "Alexandria"}, {"formula": "IrSb2", "space_group": "P2_1/c", "share_of_atoms": 0.225, "formation_energy_eV_per_atom": -0.434, "structure_is_from": "the Materials Project"}, {"formula": "Ir", "share_of_atoms": 0.025}], "energy_above_that_mixture_meV_per_atom": 109}, "notes_on_the_results": {"notes": ["The formation energy is relative to fcc Ca, fcc Ir, fcc Pd (ferromagnetic in r²SCAN, unlike the real metal; the moments lower that metal by about 10 meV per Pd atom) and rhombohedral Sb.", "No lower state came from starting with parallel or opposed spins."]}, "run_times": {"relaxation_and_ground_state": ["The learned potential PET-MAD, first guess at the structure, which DFT may not use (10 atoms): 14 s on 4 vCPUs (AMD EPYC).", "r²SCAN single point, 8 runs: from 16 s (10 atoms, 144 k-points, light settings) to 1.8 min (20 atoms, 72 k-points, spin-polarised, light settings) on 4 vCPUs (Intel Xeon), summing to 6.5 min.", "r²SCAN single point (20 atoms, 72 k-points, spin-polarised, light settings): 41 s on 16 vCPUs (Intel Xeon).", "r²SCAN relaxation (10 atoms, 192 k-points, 6 steps): 16 s on 16 vCPUs (Intel Xeon).", "r²SCAN single point with band energies (10 atoms, 196 k-points, bands at 121 k-points): 27 s on 16 vCPUs (Intel Xeon).", "r²SCAN single point with density of states (10 atoms, 147 k-points, 1,176-point k-mesh for the density of states): 18 s on 16 vCPUs (Intel Xeon).", "r²SCAN+SOC single point with density of states (10 atoms, 147 k-points, 1,176-point k-mesh for the density of states): 72 s on 16 vCPUs (Intel Xeon).", "Together these used 73 vCPU-minutes."]}}